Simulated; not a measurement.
{"formula": "CsRbNiH6", "space_group": "P3m1", "property": "spin–orbit splittings at the band edges", "method": {"name": "r²SCAN with spin–orbit coupling", "program": "dft", "known_error": "In our tests on 11 semiconductors with no atom heavier than tellurium, r²SCAN's split-off energies were typically 5% under the measured ones (in Carrier and Wei, arXiv:cond-mat/0403409), while its gaps are usually too narrow, and its spin splittings have had only one test against measurement (Sakano et al., arXiv:1205.3005)."}, "notes": ["The bands, and so the gap, were made self-consistent with spin–orbit coupling, with no atom moved.", "The remaining notes are on the crystal's structure and ground state.", "The gap in r²SCAN+rVV10 is typically 20 to 30% too narrow, by our tests."], "caution": "The crystal's structure or ground state is in some doubt; see the notes after the results.", "structure": {"cell": {"a": 5.662, "c": 5.024}, "sites": [["Cs", "1a", 0, 0, 0], ["Rb", "1b", "1/3", "2/3", 0.4124], ["Ni", "1c", "2/3", "1/3", 0.6607], ["H", "3d", 0.542, 0.458, 0.8335], ["H", "3d", 0.7924, 0.2076, 0.4899]], "relaxed_in": "r²SCAN+rVV10", "starting_structure": "a calculated one from the Alexandria database"}, "values": {"r²SCAN_gap_without_the_coupling_eV": 3.57, "r²SCAN_gap_with_the_coupling_eV": 3.56, "valence_top_at": "K", "conduction_bottom_at": "M", "valence_spin_splitting_meV": 7, "conduction_spin_splitting_meV": 0, "conduction_spin_splitting_coefficient_α_eV_Å": "under 0.05"}, "ground_state": {"method": "r²SCAN+rVV10", "program": "dft", "energy_above_hull_meV_per_atom": 39, "magnetic_order": "none"}, "notes_on_the_results": {"notes": ["Without the coupling, neither edge is a threefold level that lies clear of the other bands, so no split-off energy is given.", "Spins at the valence edge: the band's two branches lie 6.7 meV apart. The edge is a valley away from the k-points at which time reversal makes them meet, so it has no linear coefficient. Of such points the band comes nearest to the edge at M, 55 meV lower, near which its branches part by 2αk, with α of 0.07 eV Å roughly along [0 0 1] and next to nothing across it.", "Spins at the conduction edge: the band's two branches lie within 1 meV of each other. Near M they have no splitting that is linear in k, or one with a coefficient under 0.05 eV Å. The fit gives about 0.048, which is too small to be resolved here.", "The remaining notes are on the crystal's structure and ground state.", "The crystal's strongest bonds, judged by their lengths, formed layers before its relaxation, and now form a three-dimensional network."]}, "run_times": {"this_property": ["r²SCAN single point, 2 runs (9 atoms): 5 s (80 k-points) and 10 s (384 k-points) on 4 vCPUs (Intel Xeon).", "r²SCAN single point with band energies, 2 runs (9 atoms, 80 k-points): 7 s (bands at 21 k-points) and 12 s (bands at 75 k-points) on 4 vCPUs (Intel Xeon).", "r²SCAN+SOC single point with band energies (9 atoms, 80 k-points, with a search for the band edges over many further k-points): 13 s on 16 vCPUs (Intel Xeon).", "Together these used 5.7 vCPU-minutes."]}}